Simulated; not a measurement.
{"title": "Diffusion of Zr through hexagonal VN, by V vacancies", "series": ["Guests in hexagonal VN, on the V site", "Zr in conducting nitrides, on a metal's site"], "method": "Plane-wave PAW DFT in our DFT code, in a neutral periodic cell of the ideal crystal, of fixed size, at 0 K, with no zero-point energy or spin–orbit coupling. The learned potential PET-OMat-S 1.0 proposed starting structures, and gives none of the values. r²SCAN relaxed them with quicker settings: a 2×2×2 k-mesh, a smearing of 0.2 eV, coarser grids, larger cores for a host's late metals, and plane waves that fade out around 390 eV. r²SCAN's energies are single points at those structures, on a 6×6×6 mesh (interpolated from a coarser one) with that cutoff at 510 eV and a search for lower electronic and magnetic states, and are extrapolated from a smearing of 0.1 eV to none. PBEsol, RPBE and optB86b-vdW gave single points on the coarse mesh, with spin only where r²SCAN has moments and with those structures stretched to each one's own lattice, and take r²SCAN's correction for the mesh.", "search": "The potential found 11 forms and tried 38 paths between them. r²SCAN then made 9 relaxations, screened the saddles that could matter by single points, and made 6 climbing-image elastic bands, from bent starts. No saddle's vibrations were calculated. The search allows one vacancy, within 4.8 Å of the guest, and at most one host atom on a wrong site, so it leaves out clusters of vacancies. This is diffusion through the perfect lattice, while in a real film grain boundaries are often much faster.", "definitions": "The migration barrier is the highest saddle of the lowest path found on which the guest can travel without end, over the defect's lowest form. The pair has to travel as a whole, so the vacancy must also get round the guest, or leave it and come back. A binding energy is positive where the two attract. The activation energies are the highest saddle over the lone guest on its site, with and without the cost of making the vacancy, and hold at low temperature while few guests are paired. But where a vacancy costs less than the binding energy, most guests on these sites are paired in equilibrium, so the one with equilibrium vacancies counts from the pair, and equals the migration barrier. Clusters aren't allowed for. A guest that prefers another sort of site has to pay that difference too. A removed host atom goes to a reservoir at either of two limits. Each is where the host meets that pure element (body-centred cubic V; N₂ gas) or, if that comes first, where the other element's vacancies cost nothing. Each method has its own limits, which are named as in r²SCAN. These are outer bounds, which ignore antisites, the host's other compounds and any that the guest would form. A relaxation volume is by how much the defect would swell the crystal at a fixed shape (which the bulk modulus also assumes), and directions are on the conventional cell's three axes.", "known_errors": "Against measurements, the main method's activation energies with equilibrium vacancies, taken at a pure element's chemical potential or midway between the two and not at these records' narrower limits, were 51% off on average (2.25 eV, and at worst 101% too high, for Mo in MoSi₂) for 10 cases in TiC, ZrC, NbC, NiAl, MoSi₂, TiSi₂, CoSi₂ and TiN, and 9 were too high. That misses our mark for the values. The other functionals erred alike. The cell's size and the search's limits explain a part. The rest, which wasn't tested, is probably that real samples are off stoichiometry, and diffuse by clusters of defects or along boundaries. So diffusion in a real film may be many decades faster. The barrier wasn't checked apart from the other terms. In tests, a final mesh 1.6 times as dense moved 9 barriers by 0.01 eV on average (0.4% of their size, and 0.03 eV at most), and 21 vacancies' formation energies by 0.03 eV on average (1.4% of their size, and 0.13 eV at most). Cells of twice the size moved 14 barriers by 0.09 eV on average (3.0% of their size, and 0.39 eV at most), and 12 vacancies' formation energies by 0.07 eV on average (2.3% of their size, and 0.29 eV at most). VASP in our DFT code's place moved 7 barriers by 0.01 eV on average (0.3% of their size, and 0.02 eV at most), and 4 vacancies' formation energies by 0.01 eV on average (0.3% of their size, and 0.02 eV at most). The search can miss a lower path or form. Of 53 routes that a test searched again, twice as hard and with other potentials, 4 ended with a saddle or a resting form over 0.1 eV lower, and 2 with one that much higher, by up to 23% of the barrier. Binding energies are less sure in proportion. The denser mesh moved 7 of them by 0.03 eV on average (9% of their size, and 0.06 eV at most), and the larger cells moved 10 by 0.04 eV (10%, and 0.14 eV at most).", "doubts": ["Some of these results are doubtful; see the notes after them."], "host": {"name": "hexagonal VN", "structure": "WC type", "space_group": "P-6m2 (187)", "r²SCAN lattice constants, Å": [2.728, 2.728, 2.633], "r²SCAN bulk modulus, GPa": 359, "supercell": "128 sites, at least 10.53 Å from their images", "formation energy, eV per atom": {"r²SCAN": -1.35, "PBEsol": -1.38, "RPBE": -0.97, "optB86b-vdW": -1.37}, "r²SCAN mean Bader charges, e": {"V": 1.49, "N": -1.49}, "r²SCAN chemical potentials, in eV from the pure elements'": {"V-rich": {"V": 0.0, "N": -2.71}, "N-rich": {"V": -2.71, "N": 0.0}}}, "values": {"migration barrier, eV": {"r²SCAN": 2.74, "PBEsol": 3.03, "RPBE": 2.71, "optB86b-vdW": 2.88}, "vacancy's formation energy, eV": {"against pure V": {"r²SCAN": 4.66, "PBEsol": 4.79, "RPBE": 4.03, "optB86b-vdW": 4.69}, "V-rich": {"r²SCAN": 4.66, "PBEsol": 4.79, "RPBE": 4.03, "optB86b-vdW": 4.69}, "N-rich": {"r²SCAN": 1.95, "PBEsol": 2.03, "RPBE": 2.08, "optB86b-vdW": 1.96}}, "activation energy with equilibrium vacancies, eV": {"V-rich": {"r²SCAN": 6.36, "PBEsol": 6.8, "RPBE": 5.81, "optB86b-vdW": 6.61}, "N-rich": {"r²SCAN": 3.65, "PBEsol": 4.04, "RPBE": 3.87, "optB86b-vdW": 3.87}}, "binding energy of the lowest pair, eV": {"r²SCAN": 1.04, "PBEsol": 1.02, "RPBE": 0.93, "optB86b-vdW": 0.96}, "activation energy at a fixed concentration of vacancies, eV": {"r²SCAN": 1.7, "PBEsol": 2.01, "RPBE": 1.78, "optB86b-vdW": 1.92}, "r²SCAN binding energy of a pair 4.72 Å apart, partly with the quicker settings, eV": 0.16, "the path's highest hop that moves the guest": {"in which": "the guest moves 2.5 Å", "its top over the lowest pair, eV": {"r²SCAN": 1.88, "PBEsol": 2.04, "RPBE": 1.91, "optB86b-vdW": 1.98}}, "directions": "That barrier is for travel within the (0 0 1) plane or any equivalent. A vacancy that goes further than 4.8 Å from the guest wasn't tried, and might open more directions at that barrier.", "migration barrier in all three dimensions (an upper bound), eV": {"r²SCAN": 3.17, "PBEsol": 3.19, "RPBE": 2.81, "optB86b-vdW": 3.11}, "agreement": "r²SCAN, PBEsol, RPBE and optB86b-vdW put the migration barrier from 2.71 to 3.03 eV, a spread of 12% of r²SCAN's value."}, "rates": {"about": "Each is log₁₀ of a rate in s⁻¹, as ν exp(−E/kT) with that functional's energy. ν is 5.9 THz, the frequency in a sine-shaped well of the limiting hop's r²SCAN height, length and mass. That leaves out the entropy and the number of equivalent hops, which can add two or more decades, and an error of 0.1 eV is 0.75 decades at 400 °C.", "one pair's passages over the highest saddle": {"100 °C": {"r²SCAN": -24.3, "PBEsol": -28.1, "RPBE": -23.9, "optB86b-vdW": -26.1}, "400 °C": {"r²SCAN": -7.8, "PBEsol": -9.9, "RPBE": -7.5, "optB86b-vdW": -8.8}, "800 °C": {"r²SCAN": -0.1, "PBEsol": -1.4, "RPBE": 0.0, "optB86b-vdW": -0.7}}}, "the lowest form, in r²SCAN": {"form": "The guest is on a site of V, 0.22 Å from its centre. Empty site: V (2.4 Å from the guest).", "guest's nearest atoms' distances, Å": {"N": [2.11, 2.11, 2.11, 2.25, 2.25, 2.25]}, "guest's Bader charge, e": 1.97, "guest's Bader volume, Å³": 10.4, "guest's moment, μB": 0.0, "relaxation volume, Å³": 5.6, "atoms around the guest (x y z from it, Å)": "N 0.00 1.79 1.11; N -1.55 -0.90 1.11; N 1.55 -0.90 1.11; N 1.40 -0.81 -1.56; N 0.00 1.61 -1.56; N -1.40 -0.81 -1.56; V -1.38 2.42 -0.22; V -2.79 -0.02 -0.22; V 1.38 2.42 -0.22; V -1.41 -2.41 -0.22; V 2.79 -0.02 -0.22; V 1.41 -2.41 -0.22; V 0.00 0.00 -2.86; N -2.73 1.57 1.11; N 2.73 1.57 1.11; N 0.00 -3.15 1.11"}, "the highest saddle, in r²SCAN": {"on a hop in which": "an atom of V moves 2.64 Å", "that atom's nearest atoms' distances, Å": {"N": [1.85, 1.85, 2.16, 2.16, 2.37, 2.37], "V": [2.23]}, "guest's nearest atoms' distances, Å": {"N": [2.11, 2.11, 2.16, 2.16, 2.18, 2.18], "V": [2.68, 2.68, 2.72]}, "guest's Bader charge, e": 2.0, "guest's Bader volume, Å³": 10.0, "guest's moment, μB": 0.04, "relaxation volume, Å³": 8.6, "atoms around the guest (x y z from it, Å)": "N 1.24 -0.89 -1.46; N 1.24 -0.89 1.46; N -0.12 1.66 1.37; N -0.12 1.66 -1.37; N -1.49 -0.81 1.37; N -1.49 -0.81 -1.37; V -0.11 -0.01 2.68; V -0.11 -0.01 -2.68; V 1.26 -2.41 0.00; V 1.27 2.46 0.00; V -1.48 -2.39 0.00; V -2.83 0.00 0.00; V -1.50 2.40 0.00; N 2.52 1.62 1.38; N 2.52 1.62 -1.39; N -0.10 -3.17 1.31; N -0.10 -3.17 -1.31"}, "path": {"about": "Energies here are r²SCAN's with the quicker settings, over form A, which is the lowest with the final ones. These hops can be repeated without end, and each round advances the guest by 2.36 Å along [1 -1 0] on average.", "forms": {"A": {"energy, eV": 0.0, "form": "The guest is on a site of V, 0.22 Å from its centre. Empty site: V (2.4 Å from the guest)."}, "B": {"energy, eV": 0.26, "form": "The guest is on a site of V, 0.12 Å from its centre. Empty site: V (2.6 Å from the guest)."}, "C": {"energy, eV": 0.91, "form": "The guest is on a site of V, 0.01 Å from its centre. Empty site: V (4.7 Å from the guest)."}}, "hops": [{"from": "B", "to": "C", "in which": "an atom of V moves 2.64 Å", "top, eV": 2.85}, {"from": "C", "to": "B", "in which": "an atom of V moves 2.64 Å", "top, eV": 2.85}, {"from": "B", "to": "B", "in which": "an atom of V moves 2.8 Å", "top, eV": 2.8}, {"from": "B", "to": "B", "in which": "the guest moves 2.5 Å", "top, eV": 2.01}]}, "notes_on_the_results": {"doubts": ["The final run for the highest saddle fell 0.10 eV into another electronic or magnetic state, and the atoms weren't relaxed again.", "The final run for another saddle fell 0.07 eV into another electronic or magnetic state, and the atoms weren't relaxed again."]}, "run_times": ["r²SCAN relaxation of the perfect supercell, in our DFT code (128 atoms): 50 s on 16 vCPUs (AMD EPYC).", "r²SCAN single points at the full cutoff, on the fine mesh with a search for lower electronic states, and on the coarse mesh, in our DFT code, 2 runs (127 to 128 atoms): 379 to 614 s each on 32 vCPUs (AMD EPYC).", "single points in PBEsol, RPBE, optB86b-vdW, in our DFT code, 2 runs (127 to 128 atoms): 97 to 128 s each on 8 vCPUs (AMD EPYC).", "relaxations of a reference crystal or molecule in each functional, in our DFT code, 8 runs (1 to 2 atoms): 7 to 26 s each on 8 vCPUs (AMD EPYC).", "a search for forms and paths with the learned potential PET-OMat-S 1.0, which only proposes structures (127 atoms): 603 s on 8 vCPUs (AMD EPYC).", "a stretch of the search for the lowest path, which is many r²SCAN relaxations and elastic bands, in our DFT code (127 atoms): 118 s on one H100.", "r²SCAN single points at the full cutoff, on the fine mesh with a search for lower electronic states, and on the coarse mesh, in our DFT code, 7 runs (127 to 128 atoms): 37 to 104 s each on one H100.", "single points in PBEsol, RPBE, optB86b-vdW, in our DFT code, 2 runs (127 to 128 atoms): 14 to 166 s each on one H100.", "a search for single sites' forms with the learned potential PET-OMat-S 1.0, which only proposes structures, 2 runs (127 to 128 atoms): 60 to 734 s each on 4 vCPUs (AMD EPYC).", "r²SCAN relaxations of one site, in our DFT code, 2 runs (127 to 128 atoms): 66 to 104 s each on 8 vCPUs (AMD EPYC, AMD EPYC 9755)."]}